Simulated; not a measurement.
{"material": "amorphous Mo₅₈N₃₃Ti₉", "nominal_atomic_percent": {"Mo": 58.0, "N": 33.0, "Ti": 9.0}, "how_its_cells_were_made": "The learned potential PET-MAD-S 1.6 cooled 6 melts of about 100 atoms (starting temperature 3100 to 3500 K) at 68 to 77 K/ps, with its pressure corrected to DFT's, to 45% of their starting temperature, and then to 300 K in a few ps. VASP, in r²SCAN at one k-point, without spin, then relaxed each glass's atoms and volume at 0 K. Springs keep nitrogen atoms from pairing while a cell is hot, so a real melt might lose that nitrogen as gas. So fast a quench leaves more disorder than a real glass has, and the composition may really crystallise or unmix.", "cell": "Number 5 of 6. One cell's values scatter about the glass's.", "atoms_in_the_cell": {"Mo": 57, "N": 32, "Ti": 9}, "structure": {"method": "A learned potential's quench, relaxed in r²SCAN by VASP.", "cubic_cell_side_angstrom": 10.777, "positions_angstrom": {"Mo": [[6.23, 3.71, 3.1], [0.31, 6.54, 5.62], [9.9, 1.33, 4.4], [2.01, 4.59, 0.62], [4.62, 7.44, 6.39], [3.96, 6.38, 9.26], [2.28, 1.28, 8.81], [1.04, 6.75, 9.89], [4.92, 7.98, 0.23], [7.96, 1.67, 10.03], [4.8, 1.33, 2.72], [10.75, 3.79, 5.38], [6.8, 0.97, 4.28], [9.29, 5.42, 8.84], [2.1, 2.3, 5.88], [3.66, 3.95, 2.5], [2.58, 9.15, 10.17], [2.71, 7.01, 1.54], [8.68, 5.55, 6.15], [6.52, 9.78, 6.45], [2.84, 4.84, 5.09], [1.33, 2.83, 3.12], [10.15, 5.89, 0.91], [2.65, 1.74, 0.65], [5.88, 4.47, 8.8], [3.44, 3.52, 9.61], [6.03, 5.17, 5.86], [10.53, 10.6, 9.95], [7.24, 9.81, 9.06], [9.5, 7.36, 3.0], [0.27, 9.32, 4.23], [5.3, 10.74, 0.26], [2.37, 0.35, 3.87], [7.47, 5.85, 2.64], [4.78, 9.53, 4.27], [8.58, 10.05, 0.87], [0.49, 8.58, 1.37], [8.65, 9.9, 3.38], [8.94, 0.43, 7.2], [3.52, 9.76, 1.88], [5.04, 5.28, 0.85], [1.57, 5.16, 7.55], [7.88, 1.68, 1.98], [8.04, 3.26, 4.89], [7.85, 4.3, 0.27], [7.19, 7.65, 4.97], [3.75, 10.47, 6.45], [4.6, 9.24, 8.51], [9.24, 8.51, 6.81], [7.13, 7.07, 7.88], [7.58, 7.34, 10.69], [9.28, 3.95, 2.79], [0.08, 0.69, 2.17], [2.17, 7.98, 7.5], [9.56, 8.17, 9.38], [4.91, 6.41, 3.64], [5.5, 2.63, 0.45]], "N": [[3.18, 2.18, 3.97], [5.35, 0.53, 5.56], [1.33, 9.94, 2.6], [5.87, 6.91, 1.77], [0.83, 7.41, 3.62], [6.06, 8.0, 9.29], [1.33, 2.79, 9.93], [10.41, 4.94, 7.16], [0.31, 4.19, 1.71], [4.71, 4.38, 4.38], [3.63, 1.66, 7.16], [6.77, 9.25, 0.46], [4.23, 1.49, 10.03], [9.9, 10.46, 5.51], [6.87, 9.6, 4.29], [1.66, 0.22, 10.5], [7.36, 5.62, 9.56], [9.36, 2.43, 6.4], [0.57, 8.71, 10.13], [9.18, 7.21, 5.13], [0.75, 8.47, 6.11], [2.6, 6.4, 6.23], [10.16, 9.9, 8.09], [9.59, 1.1, 0.54], [0.89, 1.45, 7.38], [7.22, 1.0, 8.16], [2.55, 9.92, 8.11], [5.86, 3.27, 7.17], [9.1, 3.36, 9.42], [5.23, 5.95, 7.61], [3.75, 8.05, 3.07], [2.36, 5.25, 9.4]], "Ti": [[2.55, 7.88, 4.66], [10.41, 2.92, 0.26], [5.29, 1.55, 8.32], [7.8, 2.91, 7.63], [10.7, 2.92, 8.12], [6.44, 8.75, 2.4], [1.03, 5.52, 3.17], [4.82, 2.59, 5.59], [0.94, 10.37, 6.72]]}}, "density": {"method": "The volume that VASP's r²SCAN gave after the learned potential's quench.", "known_error": "Against 31 measured amorphous metals it was 3% high on average, and its root-mean-square error in a change was 9%.", "g_per_cm3": 8.42}, "resistivity": {"method": "Calculated by the Kubo–Greenwood formula, in r²SCAN without spin, by our plane-wave PAW DFT code, at 500 eV on a shifted 3×3×3 mesh. The formula's delta function is broadened to a half-width of 0.1 eV at 1/e of its height. The conductivity is averaged over the axes. The structure is VASP's relaxed one, with no thermal motion, so the temperature enters only by the Fermi function. Spin–orbit coupling, localisation beyond the cell, and a real sample's impurities, voids and surfaces are left out.", "known_error": "It narrowly missed our bar on 93 measured amorphous metals with under 40% of Mn, Fe and Co. It was about 10% low on average, and the root-mean-square error of the logarithm was 26% (32% among films), against 53% for one constant. By a split made afterwards, the 71 that are based on transition metals give 21% against 28%, with 83% of clearly different pairs in the right order, where our bar is 85%. All ten that measure over 300 µΩ cm came out at 0.4 to 0.7 of that. Only one of the 93 held nitrogen, and none was a boride or phosphide of an early transition metal.", "at_300_k_microohm_cm": 179.0, "at_other_broadenings_microohm_cm": {"0.05 eV": 179.0, "0.2 eV": 177.0, "0.4 eV": 169.0}, "notes_on_the_results": {"cautions": ["Among the checked alloys that were calculated at 100 to 200 µΩ cm, one constant did as well as this method (22%), so a small difference from another such alloy may not be real."]}}, "density_of_states": {"method": "Our sums over the same levels, in r²SCAN without spin, by our plane-wave PAW DFT code, each broadened by exp(−x²/s²) with s = 0.15 eV, and counting both spins.", "known_error": "It wasn't checked against measurements. A measured Sommerfeld coefficient is larger than the bare one, by the electrons' coupling to vibrations and spins.", "at_the_fermi_level_per_ev_and_atom": 0.51}, "run_times": ["r²SCAN ground state and Kubo–Greenwood sums in our DFT code (98 atoms): 155 s on 16 vCPUs (AMD EPYC)."]}